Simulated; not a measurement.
{"formula": "Nb2O5", "space_group": "P2_1/m", "property": "Seebeck coefficient against doping and temperature", "of": {"carriers": "electrons"}, "method": {"name": "Boltzmann equation at a constant relaxation time, on r²SCAN's bands with spin–orbit coupling and without rVV10", "program": "The DFT code and BoltzTraP2 26.3.1", "known_error": "In our only tests with gaps over 1 eV in r²SCAN, on three oxides and TiCoSb, whose gaps reach 2.2 eV, it fell short of all 14 measured coefficients, typically by a third."}, "notes": ["BoltzTraP2 interpolated the bands from 273 k-points that symmetry leaves distinct, and misses further points near the edges by about 1 meV.", "Each mass is that of one parabolic band with as many electrons and the same conductivity or Seebeck coefficient.", "While one sign of carrier conducts, the coefficient depends on how the relaxation time changes with energy, and not on its length. The second set of values has scattering in proportion to the density of states, which in doped crystals missed measurements by more, nearly always falling short, and sometimes had the wrong sign.", "The highest power factor is sought among the dopings of 10¹⁷ to 10²¹ per cm³ that give the coefficient the carriers' own sign, and leave the Fermi level within 0.5 eV of the gap.", "Doping only moves the Fermi level in the static crystal's bands, which is crude at 10²¹ per cm³. Phonon drag and polarons are left out, and whether the crystal can be so doped or so heated isn't calculated.", "The remaining notes are on the crystal's structure and ground state.", "In a wide-gap oxide of Ti, V, Nb, Ta, Mo or W, the gap in r²SCAN+rVV10 is typically 0 to 15% below the measured edge of absorption, by our tests."], "caution": "Some of these results are doubtful; see the notes after them.", "values": {"net_doping_per_cm3": [1e+18, 1e+19, 1e+20, 1e+21], "seebeck_coefficient_microvolt_per_K": {"300 K": [-614, -416, -224, -64], "600 K": [-691, -493, -296, -110], "900 K": [-730, -532, -334, -141]}, "seebeck_coefficient_with_scattering_by_density_of_states_microvolt_per_K": {"300 K": [-571, -374, -188, -55], "600 K": [-662, -464, -269, -95], "900 K": [-706, -507, -310, -122]}, "seebeck_coefficient_by_axis_microvolt_per_K": {"best conducting": {"300 K": [-615, -417, -224, -64], "600 K": [-692, -494, -297, -111], "900 K": [-732, -534, -336, -142]}, "second": {"300 K": [-614, -417, -224, -64], "600 K": [-691, -493, -296, -109], "900 K": [-729, -531, -333, -139]}, "third": {"300 K": [-589, -391, -197, -25], "600 K": [-649, -451, -253, -70], "900 K": [-698, -500, -303, -132]}}, "conductivity_over_relaxation_time_1e18_per_ohm_m_s": {"300 K": [0.024, 0.24, 2.4, 23], "600 K": [0.023, 0.23, 2.3, 22], "900 K": [0.022, 0.22, 2.2, 21]}, "conductivity_over_relaxation_time_by_axis_1e18_per_ohm_m_s": {"best conducting": {"300 K": [0.038, 0.38, 3.8, 36], "600 K": [0.037, 0.37, 3.7, 35], "900 K": [0.035, 0.35, 3.5, 34]}, "second": {"300 K": [0.033, 0.33, 3.3, 32], "600 K": [0.033, 0.33, 3.2, 31], "900 K": [0.031, 0.31, 3.1, 29]}, "third": {"300 K": [0.0011, 0.011, 0.1, 0.58], "600 K": [0.00082, 0.0081, 0.078, 0.51], "900 K": [0.00065, 0.0065, 0.063, 0.48]}}, "fermi_level_above_the_conduction_band_bottom_eV": {"300 K": [-0.12, -0.06, 0.01, 0.14], "600 K": [-0.29, -0.17, -0.05, 0.13], "900 K": [-0.48, -0.31, -0.12, 0.11]}, "conductivity_mass_in_electron_masses": {"300 K": [1.2, 1.2, 1.2, 1.2], "600 K": [1.2, 1.2, 1.2, 1.3], "900 K": [1.3, 1.3, 1.3, 1.3]}, "seebeck_mass_in_electron_masses": {"300 K": [2.5, 2.5, 2.5, 2.2], "600 K": [2.3, 2.3, 2.3, 2.0], "900 K": [2.1, 2.1, 2.1, 1.9]}, "highest_power_factor_over_relaxation_time_1e10_W_per_m_K2_s": {"300 K": 14, "600 K": 30, "900 K": 44}, "doping_at_that_power_factor_per_cm3": {"300 K": 3e+20, "600 K": 5e+20, "900 K": 7e+20}, "seebeck_coefficient_at_that_power_factor_microvolt_per_K": {"300 K": -145, "600 K": -163, "900 K": -172}, "gap_of_these_bands_eV": 3.06}, "structure": {"cell": {"a": 6.658, "b": 3.792, "c": 6.843, "beta": 90.36}, "sites": [["Nb", "2e", 0.1984, 0.25, 0.106], ["Nb", "2e", 0.734, 0.25, 0.3088], ["O", "2e", 0.0327, 0.25, 0.3223], ["O", "2e", 0.251, 0.25, 0.7914], ["O", "2e", 0.459, 0.25, 0.1729], ["O", "2e", 0.6712, 0.25, 0.5511], ["O", "2e", 0.8585, 0.25, 0.9682]], "relaxed_in": "r²SCAN+rVV10", "starting_structure": "a calculated one from the Materials Project"}, "ground_state": {"method": "r²SCAN+rVV10", "program": "dft", "energy_above_hull_meV_per_atom": 68, "magnetic_order": "none"}, "notes_on_the_results": {"notes": ["The bands have a gap of 3.06 eV, against a gap of 3.06 eV without spin–orbit coupling.", "Within 0.3 eV of their bottom, the conduction bands have minima at Γ (one valley) and at Γ (one valley, 0.03 eV higher).", "The values without an axis are for grains of all orientations side by side. In so low a symmetry the axes are the conductivity's principal ones, which are found anew at each doping and temperature. It can conduct under 5% as well along the third as it does at best, so the coefficient there is of little use.", "The remaining notes are on the crystal's structure and ground state.", "The crystal's relaxation moved far from the starting structure.", "The crystal lies 68 meV per atom above another structure of this formula, a measured one (COD 1528678) in space group C2/c."]}, "run_times": {"this_property": ["r²SCAN single point, 2 runs (14 atoms): 4 s (48 k-points) and 16 s (216 k-points) on 4 vCPUs (AMD EPYC).", "r²SCAN single point with band energies (14 atoms, 48 k-points, bands at 113 k-points): 7 s on 16 vCPUs (AMD EPYC).", "r²SCAN single point with band energies, 2 runs (14 atoms, 48 k-points): 4 s (bands at 11 k-points) and 15 s (bands at 70 k-points) on 4 vCPUs (AMD EPYC).", "r²SCAN+SOC single point with band energies, 3 runs (14 atoms, 48 k-points): from 16 s (bands at 70 k-points) to 27 s (bands at 172 k-points) on 16 vCPUs (AMD EPYC), summing to 60 s.", "BoltzTraP2, band interpolation and Boltzmann transport (14 atoms, 12 bands, 273 irreducible k-points): 8 s on 4 vCPUs (AMD EPYC).", "BoltzTraP2, band interpolation and search for valleys (14 atoms, 12 bands, 273 irreducible k-points): 4 s on 4 vCPUs (AMD EPYC).", "Together these used 21 vCPU-minutes."]}}